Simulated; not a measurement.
{"material": "amorphous Sc₁O₁.₂₉N₀.₁₄ on Si", "family": "amorphous insulators on silicon, germanium and other cubic channels", "design": {"channel": "Si", "host": "Sc", "guest": null, "share": 0.3, "nitrogen": 0.1}, "what": "one periodic stack of partly crystallised Sc₁O₁.₂₉N₀.₁₄ and Si(001), with two interfaces", "formula": "Sc49N9O76Si88", "method": "A stack is periodic, with two abrupt interfaces on Si(001), and has no native oxide, interlayer, hydrogen or fixed charge. The insulator has just enough extra anions to take the electrons of the faces' cut bonds. The insulator was melted and quenched between the faces by the learned potential PET-MAD, with every mass set to 25 u, under restraints that keep the channel whole, its back bonds free of anions, the anions apart and the film unpolarised. Then r²SCAN relaxed it for up to about eight steps at one k-point, with the channel's inner planes held, and lined up the two sides by the potentials at their atoms. The insulator's edges are medians over 6 cells of the glass alone, which PET-MAD quenched and r²SCAN relaxed. They are from PBE0 with 1/ε∞ of exact exchange, in one snapshot of PET-MAD's zero-point and 300 K vibrations. The channel's edges are HSE06's at r²SCAN's lattice, with the valence edge raised as spin–orbit coupling raises r²SCAN's. The code is our DFT code, but for the channel's lattice and spin–orbit shift and the glass's ε∞, which are VASP's.", "check_against_measurements": {"summary": "This method failed its check, against internal photoemission from one group on 12 channels and photoemission from seven groups on silicon. Between channels, a change in the insulator's conduction edge over the channel's valence edge was 0.68 eV off (root mean square), where 0.5 was allowed and predicting no change gives 0.70. A change of insulator was 0.69 eV off for electrons, against 0.64, and 0.87 for holes, against 0.92. Without silica, both were about twice as far off as predicting no change. Against internal photoemission, the conduction edges of insulators other than silica lay 0.5 eV too low on silicon, on average, and 0.5 eV too high on germanium. Barriers for holes were 0.7 eV too high on average, and Al₂O₃'s and HfO₂'s on silicon 0.9 to 2.3 eV too high. Nine of the alloy channels weren't compared, SiGe among them. The channel's gap, which the barrier for electrons subtracts, is unchecked, as are the density, the permittivity and the bonds.", "properties": {}}, "caveats": ["The potential feels no long-range field, and it sets where the ions near the interface end up, and so the interface's dipole. Melting eight pairs again in r²SCAN moved their mean barriers by up to 0.7 eV, and the standard errors leave that out.", "A stack has a gap if r²SCAN gives it over 0.3 eV at its one k-point. The others are averaged in, and the mean is unsound if they are the majority.", "By our own rule, a cell is partly crystallised if its cations' strongest Bragg peak is over half a perfect crystal's. Glassy ones have 0.15 to 0.4 of it, and some lie between.", "The hybrid's gaps of these glasses can miss those of real films by about 2 eV either way. Silica's is 9.9 eV against a measured 8.9 (Afanas'ev and Stesmans, 2000)."], "against_photoemission": "This very pair wasn't compared. In the check's Sc₂O₃ on Si, the insulator's conduction edge over the channel's valence edge is 0.33 eV below one group's measured value, and the barrier for holes is 0.51 eV above what follows from that group's gap of the insulator. Nitrogen moves the valence edge, and this design may miss by another amount.", "this_stack": {"electron_barrier_ev": 1.231, "hole_barrier_ev": 2.708, "r2scan_gap_at_one_k_point_ev": 1.16}, "mean_of_all_stacks": {"electron_barrier_ev": 1.734, "hole_barrier_ev": 2.204, "percent_with_a_gap": 80.0}, "partly_crystallised": true, "strongest_bragg_peak_of_the_cations": 0.554, "mean_atom_of_the_channel_faces": {"bonds_to_insulator_anions": 2.0, "bonds_to_insulator_cations": 0.0, "bonds_along_the_face": 0.0, "share_with_under_four_bonds": 0.0}, "largest_force_left_ev_angstrom": 0.079, "quench_ps": 14.1, "structure_from_learned_potential": {"lattice_angstrom": [[10.88, 0.0, 0.0], [0.0, 10.88, 0.0], [0.0, 0.0, 31.061]], "sites_fractional": [["Si", 0.9684, 0.9691, 0.4409], ["Si", 0.2622, 0.2639, 0.4371], ["Si", 0.0154, 0.5277, 0.4429], ["Si", 0.2307, 0.7289, 0.4425], ["Si", 0.5203, 0.0189, 0.4398], ["Si", 0.7321, 0.2346, 0.4342], ["Si", 0.4795, 0.4774, 0.4407], ["Si", 0.7667, 0.7635, 0.4356], ["Si", 0.1178, 0.3784, 0.3973], ["Si", 0.3732, 0.1205, 0.3954], ["Si", 0.1224, 0.8714, 0.3977], ["Si", 0.3728, 0.624, 0.3974], ["Si", 0.6233, 0.3792, 0.3941], ["Si", 0.8765, 0.1198, 0.3949], ["Si", 0.6244, 0.8756, 0.3946], ["Si", 0.8806, 0.6273, 0.3934], ["Si", 0.9996, 0.2499, 0.3519], ["Si", 0.2466, 0.9964, 0.3522], ["Si", 0.0029, 0.7517, 0.35], ["Si", 0.2488, 0.4985, 0.3518], ["Si", 0.4983, 0.2492, 0.3508], ["Si", 0.7485, 0.0001, 0.3501], ["Si", 0.4977, 0.7487, 0.3521], ["Si", 0.7519, 0.5022, 0.351], ["Si", 0.125, 0.125, 0.3065], ["Si", 0.375, 0.375, 0.3065], ["Si", 0.125, 0.625, 0.3065], ["Si", 0.375, 0.875, 0.3065], ["Si", 0.625, 0.125, 0.3065], ["Si", 0.875, 0.375, 0.3065], ["Si", 0.625, 0.625, 0.3065], ["Si", 0.875, 0.875, 0.3065], ["Si", 0.0, 0.0, 0.2627], ["Si", 0.25, 0.25, 0.2627], ["Si", 0.0, 0.5, 0.2627], ["Si", 0.25, 0.75, 0.2627], ["Si", 0.5, 0.0, 0.2627], ["Si", 0.75, 0.25, 0.2627], ["Si", 0.5, 0.5, 0.2627], ["Si", 0.75, 0.75, 0.2627], ["Si", 0.125, 0.375, 0.2189], ["Si", 0.375, 0.125, 0.2189], ["Si", 0.125, 0.875, 0.2189], ["Si", 0.375, 0.625, 0.2189], ["Si", 0.625, 0.375, 0.2189], ["Si", 0.875, 0.125, 0.2189], ["Si", 0.625, 0.875, 0.2189], ["Si", 0.875, 0.625, 0.2189], ["Si", 0.0, 0.25, 0.1751], ["Si", 0.25, 0.0, 0.1751], ["Si", 0.0, 0.75, 0.1751], ["Si", 0.25, 0.5, 0.1751], ["Si", 0.5, 0.25, 0.1751], ["Si", 0.75, 0.0, 0.1751], ["Si", 0.5, 0.75, 0.1751], ["Si", 0.75, 0.5, 0.1751], ["Si", 0.125, 0.125, 0.1313], ["Si", 0.375, 0.375, 0.1313], ["Si", 0.125, 0.625, 0.1313], ["Si", 0.375, 0.875, 0.1313], ["Si", 0.625, 0.125, 0.1313], ["Si", 0.875, 0.375, 0.1313], ["Si", 0.625, 0.625, 0.1313], ["Si", 0.875, 0.875, 0.1313], ["Si", 0.0048, 0.9984, 0.0857], ["Si", 0.2486, 0.2481, 0.0865], ["Si", 0.0014, 0.5025, 0.0873], ["Si", 0.2469, 0.7523, 0.0859], ["Si", 0.5018, 0.0016, 0.0862], ["Si", 0.7499, 0.247, 0.0872], ["Si", 0.5029, 0.5013, 0.0872], ["Si", 0.751, 0.7476, 0.0861], ["Si", 0.1235, 0.3771, 0.0432], ["Si", 0.3739, 0.1238, 0.0415], ["Si", 0.1283, 0.877, 0.0377], ["Si", 0.3768, 0.6275, 0.044], ["Si", 0.6278, 0.3738, 0.0431], ["Si", 0.8758, 0.1226, 0.0431], ["Si", 0.6333, 0.8806, 0.0419], ["Si", 0.8826, 0.6271, 0.0413], ["Si", 0.9857, 0.2624, 0.0007], ["Si", 0.2804, 0.9793, 0.9929], ["Si", 0.9822, 0.7705, 0.9934], ["Si", 0.2674, 0.4844, 0.0004], ["Si", 0.4759, 0.2751, 0.0006], ["Si", 0.7765, 0.9833, 0.9955], ["Si", 0.4894, 0.7715, 0.0015], ["Si", 0.7808, 0.4732, 0.0014], ["N", 0.7077, 0.3751, 0.6559], ["O", 0.4888, 0.9931, 0.4905], ["O", 0.6777, 0.0918, 0.7268], ["O", 0.7392, 0.5189, 0.9536], ["Sc", 0.1494, 0.6708, 0.7796], ["Sc", 0.9004, 0.4037, 0.6502], ["Sc", 0.6681, 0.637, 0.9094], ["N", 0.8638, 0.6087, 0.659], ["Sc", 0.3498, 0.4569, 0.6303], ["Sc", 0.625, 0.6209, 0.5221], ["Sc", 0.4593, 0.7174, 0.6085], ["O", 0.3121, 0.5766, 0.7806], ["Sc", 0.0911, 0.3846, 0.8417], ["Sc", 0.1237, 0.9086, 0.5972], ["Sc", 0.9069, 0.7095, 0.7184], ["N", 0.2993, 0.7317, 0.8859], ["O", 0.7127, 0.3267, 0.7935], ["Sc", 0.6365, 0.9311, 0.685], ["N", 0.4075, 0.0917, 0.7844], ["O", 0.169, 0.835, 0.6553], ["Sc", 0.6674, 0.58, 0.6609], ["O", 0.1273, 0.6238, 0.4559], ["O", 0.226, 0.9761, 0.5478], ["Sc", 0.6353, 0.9028, 0.8463], ["Sc", 0.5903, 0.226, 0.6803], ["Sc", 0.6199, 0.7187, 0.7628], ["Sc", 0.8299, 0.4298, 0.7571], ["O", 0.0134, 0.0276, 0.487], ["O", 0.9592, 0.2935, 0.8775], ["O", 0.3835, 0.8692, 0.9847], ["Sc", 0.343, 0.1512, 0.7245], ["O", 0.7384, 0.7727, 0.8768], ["O", 0.743, 0.8334, 0.797], ["Sc", 0.8766, 0.9095, 0.5261], ["O", 0.2306, 0.8302, 0.7991], ["O", 0.74, 0.2519, 0.5676], ["Sc", 0.8267, 0.3854, 0.9099], ["O", 0.0496, 0.1995, 0.9602], ["O", 0.5073, 0.5574, 0.8842], ["O", 0.5368, 0.7043, 0.9567], ["Sc", 0.8826, 0.6422, 0.5919], ["Sc", 0.6094, 0.4251, 0.8415], ["O", 0.9482, 0.2154, 0.6375], ["O", 0.46, 0.0806, 0.6758], ["Sc", 0.4524, 0.4795, 0.7453], ["Sc", 0.8691, 0.7229, 0.8264], ["O", 0.2188, 0.2267, 0.5803], ["Sc", 0.1486, 0.1499, 0.9102], ["O", 0.3718, 0.368, 0.4494], ["O", 0.5844, 0.5832, 0.717], ["O", 0.2078, 0.0404, 0.8548], ["O", 0.2943, 0.4553, 0.5612], ["O", 0.522, 0.2256, 0.9549], ["Sc", 0.1575, 0.4332, 0.7049], ["O", 0.4799, 0.2993, 0.8286], ["O", 0.0959, 0.6188, 0.7163], ["O", 0.9609, 0.3709, 0.7148], ["O", 0.7243, 0.5054, 0.5576], ["O", 0.6244, 0.1306, 0.4497], ["Sc", 0.3167, 0.2062, 0.8288], ["Sc", 0.0772, 0.935, 0.8129], ["Sc", 0.8379, 0.1188, 0.5986], ["N", 0.9564, 0.0827, 0.7878], ["Sc", 0.3836, 0.6233, 0.9282], ["O", 0.0292, 0.714, 0.9486], ["O", 0.9789, 0.0065, 0.5753], ["O", 0.784, 0.8524, 0.7141], ["O", 0.7656, 0.5161, 0.869], ["O", 0.0074, 0.8219, 0.8584], ["O", 0.9484, 0.4687, 0.585], ["O", 0.5166, 0.75, 0.5479], ["O", 0.9507, 0.4792, 0.4859], ["Sc", 0.3845, 0.1255, 0.6015], ["O", 0.7842, 0.7764, 0.5594], ["O", 0.8188, 0.6117, 0.7664], ["Sc", 0.3286, 0.9295, 0.6657], ["O", 0.3054, 0.6421, 0.63], ["O", 0.9911, 0.7889, 0.7752], ["N", 0.4854, 0.817, 0.82], ["O", 0.467, 0.2878, 0.6292], ["O", 0.5078, 0.491, 0.493], ["Sc", 0.3814, 0.8872, 0.5283], ["Sc", 0.6418, 0.8926, 0.5864], ["Sc", 0.6117, 0.1318, 0.9141], ["O", 0.2975, 0.7856, 0.4839], ["Sc", 0.1308, 0.6627, 0.6468], ["O", 0.3367, 0.4598, 0.6965], ["O", 0.8796, 0.3639, 0.9809], ["O", 0.7071, 0.0218, 0.6311], ["Sc", 0.8597, 0.3802, 0.5305], ["N", 0.1435, 0.4165, 0.6405], ["O", 0.6185, 0.7694, 0.6393], ["Sc", 0.4109, 0.6496, 0.8313], ["O", 0.5142, 0.842, 0.7258], ["O", 0.9498, 0.3482, 0.797], ["O", 0.3754, 0.3829, 0.9894], ["O", 0.5555, 0.5605, 0.7989], ["O", 0.4883, 0.2293, 0.5454], ["O", 0.2749, 0.98, 0.7229], ["Sc", 0.1292, 0.2126, 0.6429], ["O", 0.235, 0.2294, 0.488], ["Sc", 0.0433, 0.2278, 0.7568], ["Sc", 0.8398, 0.2159, 0.8293], ["Sc", 0.1196, 0.3949, 0.5726], ["O", 0.7092, 0.2706, 0.8828], ["O", 0.7048, 0.0734, 0.8186], ["O", 0.2176, 0.2904, 0.8786], ["Sc", 0.6424, 0.1591, 0.5192], ["O", 0.8755, 0.8745, 0.9835], ["O", 0.5104, 0.9992, 0.8851], ["O", 0.2353, 0.5455, 0.9539], ["O", 0.0788, 0.5781, 0.8386], ["O", 0.7337, 0.0152, 0.5435], ["Sc", 0.1104, 0.7001, 0.8917], ["O", 0.2307, 0.0577, 0.6352], ["O", 0.4988, 0.2899, 0.7319], ["Sc", 0.118, 0.1274, 0.5293], ["O", 0.7261, 0.044, 0.9516], ["N", 0.8629, 0.8652, 0.4605], ["O", 0.005, 0.2682, 0.5412], ["Sc", 0.3858, 0.9082, 0.7688], ["O", 0.1872, 0.2925, 0.7923], ["O", 0.7604, 0.2776, 0.4837], ["O", 0.2482, 0.0286, 0.9449], ["O", 0.0466, 0.7315, 0.592], ["O", 0.1744, 0.2332, 0.7071], ["O", 0.6898, 0.6793, 0.4689], ["Sc", 0.3507, 0.9108, 0.8684], ["Sc", 0.8001, 0.9897, 0.7644], ["Sc", 0.5738, 0.1832, 0.7834], ["O", 0.5265, 0.5374, 0.6153], ["Sc", 0.6194, 0.3749, 0.597], ["Sc", 0.3718, 0.3492, 0.5194], ["N", 0.4401, 0.9279, 0.5994]]}, "structure_after_r2scan": {"lattice_angstrom": [[10.88, 0.0, 0.0], [0.0, 10.88, 0.0], [0.0, 0.0, 31.061]], "sites_fractional": [["Si", 0.9681, 0.971, 0.4408], ["Si", 0.2634, 0.2658, 0.437], ["Si", 0.016, 0.5277, 0.4424], ["Si", 0.2303, 0.7287, 0.4415], ["Si", 0.5188, 0.021, 0.4398], ["Si", 0.7314, 0.2353, 0.4339], ["Si", 0.4802, 0.4798, 0.4399], ["Si", 0.7664, 0.7656, 0.4353], ["Si", 0.1178, 0.3784, 0.3976], ["Si", 0.3721, 0.1213, 0.3956], ["Si", 0.1215, 0.8727, 0.398], ["Si", 0.3735, 0.6256, 0.3971], ["Si", 0.6243, 0.3808, 0.3941], ["Si", 0.8763, 0.121, 0.3952], ["Si", 0.623, 0.8769, 0.3951], ["Si", 0.8804, 0.6283, 0.3939], ["Si", 0.9997, 0.25, 0.3516], ["Si", 0.2463, 0.9962, 0.3519], ["Si", 0.0028, 0.7519, 0.35], ["Si", 0.2494, 0.4985, 0.3518], ["Si", 0.4986, 0.2497, 0.3508], ["Si", 0.7481, 0.0005, 0.3502], ["Si", 0.4983, 0.7497, 0.3516], ["Si", 0.7531, 0.5032, 0.3507], ["Si", 0.125, 0.125, 0.3065], ["Si", 0.375, 0.375, 0.3065], ["Si", 0.125, 0.625, 0.3065], ["Si", 0.375, 0.875, 0.3065], ["Si", 0.625, 0.125, 0.3065], ["Si", 0.875, 0.375, 0.3065], ["Si", 0.625, 0.625, 0.3065], ["Si", 0.875, 0.875, 0.3065], ["Si", 0.0, 0.0, 0.2627], ["Si", 0.25, 0.25, 0.2627], ["Si", 0.0, 0.5, 0.2627], ["Si", 0.25, 0.75, 0.2627], ["Si", 0.5, 0.0, 0.2627], ["Si", 0.75, 0.25, 0.2627], ["Si", 0.5, 0.5, 0.2627], ["Si", 0.75, 0.75, 0.2627], ["Si", 0.125, 0.375, 0.2189], ["Si", 0.375, 0.125, 0.2189], ["Si", 0.125, 0.875, 0.2189], ["Si", 0.375, 0.625, 0.2189], ["Si", 0.625, 0.375, 0.2189], ["Si", 0.875, 0.125, 0.2189], ["Si", 0.625, 0.875, 0.2189], ["Si", 0.875, 0.625, 0.2189], ["Si", 0.0, 0.25, 0.1751], ["Si", 0.25, 0.0, 0.1751], ["Si", 0.0, 0.75, 0.1751], ["Si", 0.25, 0.5, 0.1751], ["Si", 0.5, 0.25, 0.1751], ["Si", 0.75, 0.0, 0.1751], ["Si", 0.5, 0.75, 0.1751], ["Si", 0.75, 0.5, 0.1751], ["Si", 0.125, 0.125, 0.1313], ["Si", 0.375, 0.375, 0.1313], ["Si", 0.125, 0.625, 0.1313], ["Si", 0.375, 0.875, 0.1313], ["Si", 0.625, 0.125, 0.1313], ["Si", 0.875, 0.375, 0.1313], ["Si", 0.625, 0.625, 0.1313], ["Si", 0.875, 0.875, 0.1313], ["Si", 0.0045, 0.9976, 0.086], ["Si", 0.2489, 0.2478, 0.0867], ["Si", 0.0014, 0.5018, 0.0874], ["Si", 0.2472, 0.7515, 0.0859], ["Si", 0.5017, 0.0012, 0.0865], ["Si", 0.7497, 0.2465, 0.0874], ["Si", 0.5025, 0.5006, 0.0871], ["Si", 0.7511, 0.7474, 0.0864], ["Si", 0.1231, 0.3757, 0.0431], ["Si", 0.3733, 0.1225, 0.0418], ["Si", 0.1272, 0.8755, 0.038], ["Si", 0.3761, 0.626, 0.0434], ["Si", 0.6259, 0.3719, 0.0432], ["Si", 0.8739, 0.1203, 0.0435], ["Si", 0.6319, 0.879, 0.0423], ["Si", 0.8812, 0.6259, 0.0415], ["Si", 0.9841, 0.2598, 0.0016], ["Si", 0.28, 0.9774, 0.9942], ["Si", 0.9806, 0.7688, 0.9942], ["Si", 0.2664, 0.4823, 0.0001], ["Si", 0.4746, 0.2729, 0.0008], ["Si", 0.7745, 0.9804, 0.996], ["Si", 0.489, 0.7705, 0.0015], ["Si", 0.7788, 0.4716, 0.0025], ["N", 0.7051, 0.3749, 0.6558], ["O", 0.4858, 0.9952, 0.4907], ["O", 0.673, 0.0883, 0.7268], ["O", 0.7364, 0.5145, 0.9541], ["Sc", 0.15, 0.6685, 0.7808], ["Sc", 0.8985, 0.4031, 0.6506], ["Sc", 0.6685, 0.6324, 0.9099], ["N", 0.8619, 0.6065, 0.6596], ["Sc", 0.3489, 0.4565, 0.6304], ["Sc", 0.6266, 0.6257, 0.5224], ["Sc", 0.4577, 0.7174, 0.6089], ["O", 0.3118, 0.5729, 0.781], ["Sc", 0.0906, 0.3802, 0.8424], ["Sc", 0.1189, 0.9075, 0.5972], ["Sc", 0.9086, 0.7062, 0.7195], ["N", 0.3007, 0.7285, 0.8858], ["O", 0.7122, 0.3224, 0.7943], ["Sc", 0.6423, 0.9248, 0.6853], ["N", 0.4073, 0.0859, 0.7851], ["O", 0.1633, 0.8329, 0.656], ["Sc", 0.6644, 0.5778, 0.6615], ["O", 0.1275, 0.6241, 0.4557], ["O", 0.2224, 0.9744, 0.5481], ["Sc", 0.6353, 0.8985, 0.8464], ["Sc", 0.5865, 0.2249, 0.6801], ["Sc", 0.6156, 0.715, 0.7655], ["Sc", 0.8291, 0.4271, 0.7588], ["O", 0.0125, 0.029, 0.4873], ["O", 0.9579, 0.2902, 0.8778], ["O", 0.383, 0.8679, 0.9845], ["Sc", 0.3396, 0.1503, 0.7252], ["O", 0.7382, 0.7668, 0.8758], ["O", 0.7437, 0.8315, 0.7965], ["Sc", 0.8733, 0.9088, 0.5259], ["O", 0.2327, 0.8285, 0.8002], ["O", 0.7408, 0.2522, 0.5675], ["Sc", 0.8258, 0.3792, 0.9118], ["O", 0.043, 0.1987, 0.9596], ["O", 0.5069, 0.5527, 0.8853], ["O", 0.5385, 0.7056, 0.9562], ["Sc", 0.8778, 0.6406, 0.5918], ["Sc", 0.6081, 0.4181, 0.8434], ["O", 0.946, 0.2151, 0.6373], ["O", 0.4475, 0.0868, 0.674], ["Sc", 0.4517, 0.4759, 0.7454], ["Sc", 0.8697, 0.7214, 0.8266], ["O", 0.2159, 0.2261, 0.5821], ["Sc", 0.1462, 0.146, 0.9114], ["O", 0.3729, 0.3701, 0.4488], ["O", 0.5828, 0.5827, 0.7179], ["O", 0.2067, 0.0363, 0.8556], ["O", 0.2939, 0.4536, 0.5621], ["O", 0.5195, 0.2225, 0.9548], ["Sc", 0.1556, 0.4323, 0.7052], ["O", 0.4795, 0.2915, 0.8301], ["O", 0.0943, 0.6176, 0.7172], ["O", 0.958, 0.3702, 0.7157], ["O", 0.7233, 0.5065, 0.5581], ["O", 0.6234, 0.1321, 0.4498], ["Sc", 0.3155, 0.2006, 0.8301], ["Sc", 0.0779, 0.9321, 0.814], ["Sc", 0.8348, 0.1176, 0.5987], ["N", 0.9558, 0.0809, 0.7888], ["Sc", 0.3843, 0.6219, 0.9298], ["O", 0.0275, 0.7117, 0.9491], ["O", 0.9738, 0.0042, 0.5756], ["O", 0.7919, 0.8543, 0.7135], ["O", 0.7648, 0.5089, 0.8702], ["O", 0.0087, 0.8184, 0.8589], ["O", 0.9469, 0.468, 0.5853], ["O", 0.5149, 0.7529, 0.5485], ["O", 0.9513, 0.4805, 0.486], ["Sc", 0.3811, 0.1245, 0.6038], ["O", 0.779, 0.775, 0.5589], ["O", 0.8196, 0.6091, 0.7675], ["Sc", 0.3216, 0.9281, 0.6653], ["O", 0.3035, 0.6423, 0.6305], ["O", 0.9927, 0.7864, 0.7761], ["N", 0.4895, 0.807, 0.8184], ["O", 0.466, 0.2892, 0.6293], ["O", 0.5074, 0.4958, 0.4924], ["Sc", 0.3778, 0.8867, 0.5277], ["Sc", 0.6376, 0.8929, 0.5863], ["Sc", 0.6077, 0.1267, 0.9144], ["O", 0.2966, 0.7854, 0.4833], ["Sc", 0.1271, 0.6602, 0.6464], ["O", 0.3355, 0.4567, 0.6967], ["O", 0.8773, 0.3618, 0.9823], ["O", 0.701, 0.0229, 0.6314], ["Sc", 0.8598, 0.3809, 0.5303], ["N", 0.1395, 0.4187, 0.6411], ["O", 0.6189, 0.7685, 0.6395], ["Sc", 0.4114, 0.6419, 0.8324], ["O", 0.5191, 0.8404, 0.7265], ["O", 0.9498, 0.3449, 0.7978], ["O", 0.3746, 0.381, 0.9888], ["O", 0.5544, 0.5519, 0.7998], ["O", 0.4925, 0.2389, 0.5455], ["O", 0.2741, 0.9779, 0.7234], ["Sc", 0.1257, 0.2115, 0.6428], ["O", 0.2372, 0.2326, 0.4885], ["Sc", 0.0419, 0.2264, 0.7572], ["Sc", 0.8391, 0.2128, 0.8303], ["Sc", 0.1185, 0.3944, 0.5724], ["O", 0.7084, 0.2655, 0.8838], ["O", 0.704, 0.0695, 0.8185], ["O", 0.2164, 0.2857, 0.8791], ["Sc", 0.6423, 0.1613, 0.5191], ["O", 0.8743, 0.8728, 0.9834], ["O", 0.5077, 0.9941, 0.8839], ["O", 0.2335, 0.5414, 0.953], ["O", 0.0801, 0.5742, 0.8392], ["O", 0.7303, 0.015, 0.5438], ["Sc", 0.1114, 0.6957, 0.8927], ["O", 0.2221, 0.0534, 0.6349], ["O", 0.4965, 0.2865, 0.7328], ["Sc", 0.1188, 0.1281, 0.5289], ["O", 0.7227, 0.0394, 0.9517], ["N", 0.8618, 0.8682, 0.4602], ["O", 0.0052, 0.2685, 0.5413], ["Sc", 0.3867, 0.9043, 0.7682], ["O", 0.1875, 0.2872, 0.7928], ["O", 0.7604, 0.2782, 0.4836], ["O", 0.2454, 0.0282, 0.9465], ["O", 0.0409, 0.7304, 0.5926], ["O", 0.1723, 0.2324, 0.707], ["O", 0.6903, 0.6815, 0.469], ["Sc", 0.3486, 0.9062, 0.8671], ["Sc", 0.7994, 0.9884, 0.7645], ["Sc", 0.5733, 0.179, 0.7839], ["O", 0.5248, 0.5376, 0.6154], ["Sc", 0.6174, 0.374, 0.5962], ["Sc", 0.3751, 0.3553, 0.5185], ["N", 0.4352, 0.9267, 0.6006]]}, "definitions": "The barrier for holes is the channel's valence edge less the insulator's, and that for electrons is the insulator's conduction edge less the channel's. By our own rule, the glass's valence edge passes over one filled level for every 20 anions, which in oxides usually puts it 0.2 to 0.7 eV under the highest, and with nitrogen can put it further. Its conduction edge passes over up to as many empty levels that are spread over fewer than ten atoms.", "run_times": ["r²SCAN and HSE06 on the channel's crystal in our DFT code (8 atoms): 26 s on 16 vCPUs (Intel Xeon).", "melt, quench and vibrations of the glass with PET-MAD, 6 runs (107 atoms): 2,250 to 2,379 s each on 4 vCPUs (AMD EPYC).", "r²SCAN relaxation of the glass in our DFT code, 6 runs (107 atoms): 133 to 619 s each on 16 vCPUs (AMD EPYC, Intel Xeon).", "levels of the glass in our DFT code, once with HSE06 and twice with dielectric-dependent PBE0, 6 runs (107 atoms): 190 to 621 s each on 16 vCPUs (AMD EPYC, Intel Xeon).", "melt and quench of the insulator on the channel with PET-MAD, 10 runs (222 atoms): 523 to 1,394 s each on 16 vCPUs (AMD EPYC, Intel Xeon).", "r²SCAN relaxation of the stack in our DFT code, 10 runs (222 atoms): 98 to 248 s each on 16 vCPUs (AMD EPYC, Intel Xeon)."]}